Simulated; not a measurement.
{"formula": "Zr3NiIr2GaAl2", "space_group": "Amm2", "property": "electric field gradients and quadrupole couplings", "method": {"name": "r²SCAN", "program": "our DFT code", "known_error": "These runs use's own PAW data, which differ from the ground state's."}, "notes": ["The gradients are for atoms at rest. Vzz is the tensor's principal value of largest size. A coupling is the size of eQVzz/h, for the isotope's tabulated quadrupole moment Q (Stone, IAEA, INDC(NDS)-0833, 2021). A site's number counts its element's sites in the structure's order.", "Spin–orbit coupling is left out, which can move the gradients at and beside Ir. In our tests it moved some heavy elements' by next to nothing, and Bi's in Bi₂Se₃ by over half."], "caution": "Some of these results are doubtful; see the notes after them.", "structure": {"cell": {"a": 3.458, "b": 12.253, "c": 7.122}, "sites": [["Zr", "2a", 0, 0, 0], ["Zr", "4d", 0, 0.2002, 0.3921], ["Ni", "2a", 0, 0, 0.5944], ["Ir", "4e", 0.5, 0.1685, 0.0907], ["Ga", "2b", 0.5, 0, 0.3445], ["Al", "4e", 0.5, 0.1231, 0.7193]], "relaxed_in": "r²SCAN", "starting_structure": "a calculated one from the Open Quantum Materials Database"}, "values": {"sites": {"Zr1": {"Vzz_1e21_V_per_m2": 6.86, "asymmetry": 0.17, "isotope": "91Zr", "quadrupole_coupling_size_MHz": 29.2, "highest_NQR_line_MHz": 8.72}, "Zr2": {"Vzz_1e21_V_per_m2": 6.23, "asymmetry": 0.26, "isotope": "91Zr", "quadrupole_coupling_size_MHz": 26.5, "highest_NQR_line_MHz": 7.86}, "Ni": {"Vzz_1e21_V_per_m2": 2.85, "asymmetry": 0.3, "isotope": "61Ni", "quadrupole_coupling_size_MHz": 11.2, "highest_NQR_line_MHz": 5.67}, "Ir": {"Vzz_1e21_V_per_m2": 43.0, "asymmetry": 0.15, "Vzz_axis": "along a", "isotope": "191Ir", "quadrupole_coupling_size_MHz": 848, "highest_NQR_line_MHz": 426}, "Ga": {"Vzz_1e21_V_per_m2": 2.75, "asymmetry": 0.79, "isotope": "69Ga", "quadrupole_coupling_size_MHz": 11.4, "highest_NQR_line_MHz": 6.25}, "Al": {"Vzz_1e21_V_per_m2": 0.84, "asymmetry": 0.84, "isotope": "27Al", "quadrupole_coupling_size_MHz": 2.98, "highest_NQR_line_MHz": 0.808}}}, "ground_state": {"method": "r²SCAN", "program": "our DFT code", "energy_above_hull_meV_per_atom": 19, "magnetic_order": "none"}, "notes_on_the_results": {"notes": ["By Löwdin's projections in our DFT code, Ir's d orbitals hold 8.02 electrons, and dxy + dx²−y² − (dxz + dyz)/2 − dz² is +0.01, with z along the axis of Vzz. These counts move charge from anions to cations, so they compare only between sites with like neighbours, and to about 0.03 electron. A positive imbalance makes Vzz more positive, but uneven p orbitals, which aren't counted, often outweigh it.", "The gradient at Ir is less sure than the known error says.", "The gradient at Ni is less sure than the known error says. In our repeats of gradients over 0.3 × 10²¹ V/m² that passed our other checks, our DFT code's and VASP's sizes differed by over a quarter at 17 of 48 sites of Ni, against 4% of the sites of most other elements.", "At Zr1, Zr2, Ni, Ga and Al, a coarser mesh of k-points may change the gradient by up to a quarter, or by 0.04 × 10²¹ V/m² where it is small.", "Where the asymmetry is near 1, Vzz's sign and axis say little."]}, "run_times": {"this_property": ["Our DFT code, r²SCAN single point with electric field gradients (9 atoms, 2,880 k-points): 5.3 min on 4 vCPUs (Intel Xeon).", "Our DFT code, r²SCAN single point with electric field gradients on a coarser k-mesh as a check (9 atoms, 1,248 k-points): 87 s on 4 vCPUs (Intel Xeon).", "Our DFT code, r²SCAN single point (9 atoms, 576 k-points): 59 s on 4 vCPUs (AMD EPYC).", "Together these used 31 vCPU-minutes."]}}